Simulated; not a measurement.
{"formula": "Zn2(BO3)(OH)", "space_group": "P2_1", "property": "dielectric response", "method": {"name": "r²SCAN perturbation theory, at 0 K", "program": "dft"}, "notes": ["Harmonic stretches of bonds to H lie several per cent above the real ones.", "Any group that turns in the real crystal, and would add to the static permittivity, is held here in one orientation.", "The indices and the reflectance, at normal incidence, hold well below the gap and above the vibrations, and the polarisability is by Clausius and Mossotti's relation. A single permittivity is a mean over directions, and the single index and the reflectance follow from the mean electronic permittivity. The principal indices are listed lowest first, and the birefringence is their spread.", "Tensors have x along a and y in the plane of a and b, and a Born tensor is that of the atom at its site's listed position, with a row for each direction of the field. An element's sites are numbered in the structure's order.", "The listed frequencies are harmonic, at Γ and transverse, with each degenerate set given once. Stability away from Γ wasn't calculated.", "The static permittivity is for a cell that keeps its shape, so it leaves out any part from a piezoelectric strain.", "The remaining notes are on the crystal's structure and ground state.", "The gap in r²SCAN is typically 20 to 30% too narrow, by our tests."], "values": {"static_permittivity": 5.5, "electronic_permittivity": 2.72, "ionic_permittivity": 2.79, "refractive_index": 1.65, "principal_refractive_indices": [1.574, 1.681, 1.687], "birefringence": 0.113, "reflectance_below_the_gap": 0.06, "electronic_polarisability_Å3_per_formula_unit": 8.17, "static_permittivity_tensor": [[5.24, 0, 0.24], [0, 5.65, 0], [0.24, 0, 5.63]], "electronic_permittivity_tensor": [[2.63, 0, 0.18], [0, 2.83, 0], [0.18, 0, 2.69]], "born_charges_e": [{"site": "Zn1", "mean": 2.03, "tensor": [[1.92, -0.05, -0.02], [-0.01, 2.05, 0.05], [0.23, 0.04, 2.11]]}, {"site": "Zn2", "mean": 2.01, "tensor": [[2.1, -0.04, 0.32], [0.05, 2.06, 0.02], [0.03, -0.02, 1.88]]}, {"site": "H", "mean": 0.46, "tensor": [[0.32, -0.18, 0.08], [-0.13, 0.66, -0.23], [0.07, -0.3, 0.41]]}, {"site": "B", "mean": 2.07, "tensor": [[1.4, -0.25, 1.02], [-0.2, 2.81, 0.25], [1.14, -0.04, 2.01]]}, {"site": "O1", "mean": -1.41, "tensor": [[-1.61, 0, 0.14], [0.02, -1.24, 0.02], [0.2, 0.05, -1.37]]}, {"site": "O2", "mean": -1.72, "tensor": [[-1.45, 0.45, -0.67], [0.46, -1.84, 0.1], [-0.86, 0.21, -1.86]]}, {"site": "O3", "mean": -1.72, "tensor": [[-1.39, 0.03, -0.33], [0.05, -2.6, 0], [-0.37, 0.09, -1.18]]}, {"site": "O4", "mean": -1.73, "tensor": [[-1.29, -0.4, -0.54], [-0.43, -1.91, -0.37], [-0.44, -0.27, -1.99]]}], "infrared_active_frequencies_cm-1": [83, 100, 107, 124, 128, 148, 153, 160, 173, 176, 180, 208, 219, 229, 253, 261, 265, 376, 385, 390, 394, 402, 416, 455, 475, 523, 524, 665, 671, 687, 701, 702, 704, 714, 901, 966, 968, 1046, 1048, 1254, 1269, 1282, 1328, 3482, 3545], "permittivity_that_each_adds": [0.0, 0.03, 0.0, 0.12, 0.0, 0.0, 0.5, 0.18, 0.01, 0.05, 0.02, 0.18, 0.09, 0.04, 0.13, 0.01, 0.1, 0.32, 0.15, 0.07, 0.08, 0.08, 0.05, 0.01, 0.06, 0.05, 0.0, 0.01, 0.0, 0.01, 0.02, 0.02, 0.05, 0.0, 0.01, 0.0, 0.0, 0.0, 0.02, 0.15, 0.14, 0.0, 0.0, 0.01, 0.0], "other_optical_frequencies_cm-1": [], "highest_polar_longitudinal_frequency_cm-1": 3554}, "structure": {"cell": {"a": 5.668, "b": 4.922, "c": 6.808, "beta": 98.31}, "sites": [["Zn", "2a", 0.0572, 0, 0.1454], ["Zn", "2a", 0.4273, 0.5171, 0.6277], ["H", "2a", 0.0208, 0.6783, 0.5345], ["B", "2a", 0.3268, 0.5021, 0.2078], ["O", "2a", 0.0822, 0.5174, 0.6089], ["O", "2a", 0.1553, 0.6375, 0.0816], ["O", "2a", 0.3456, 0.2243, 0.1922], ["O", "2a", 0.4719, 0.6376, 0.3549]], "relaxed_in": "r²SCAN", "starting_structure": "a calculated one from the Open Quantum Materials Database"}, "ground_state": {"method": "r²SCAN", "program": "dft", "energy_above_hull_meV_per_atom": 9, "magnetic_order": "none"}, "notes_on_the_results": {"notes": ["Of the 2.79 that the ions add to the mean permittivity, 0.50 comes from the vibration at 153 cm⁻¹ (kinetic energy 51% Zn and 42% O) and 0.32 from that at 376 cm⁻¹ (68% O and 23% Zn). The lowest vibration that adds 0.1 or more is at 124 cm⁻¹ (58% Zn and 36% O), and adds 0.12. The polar vibrations' mean frequency, weighted by what each adds and taken over inverse squares, is 223 cm⁻¹. That leaves out those under 124 cm⁻¹, which together add only 0.04.", "The lowest optical vibration's kinetic energy is 79% Zn and 20% O, and the highest one's 94% H."], "on_the_method": {"known_error": "In our tests against measurements, in r²SCAN, electronic permittivities of main-group and closed-shell compounds were typically 4% too high (65 crystals), and static ones under 20 were 4% off (85, mostly measured at room temperature), but no tested crystal was molecular or hydrogen-bonded."}}, "run_times": {"this_property": ["r²SCAN DFPT Γ-point phonons, permittivity and Born charges with their ground state (16 atoms, 48 k-points, further k-points of its own for the field's response): 36 s on 16 vCPUs (AMD EPYC)."]}}